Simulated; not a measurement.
{"formula": "Hf3PtAl3Ge2", "space_group": "P-62m", "property": "Bader charges", "method": {"name": "r²SCAN, with Bader's analysis of the density", "program": "our DFT code", "known_error": "In our tests on over 100 crystals, our DFT code's and VASP's mean charges of an element differed by 0.01 e in the median, and by about 0.3 e at most, in perchlorates, where our DFT code's match a calculation with all the electrons."}, "notes": ["A Bader charge is not an oxidation state: in a salt it's usually smaller, and in an alloy it also counts how the atoms share the space.", "Our own script averages the atoms' charges, and gives any maximum of the density on a bond between two like atoms of a non-metal or metalloid to those atoms.", "Electrons between the atoms, as in an electride, count as an atom's unless the density has a maximum there.", "The values leave out spin–orbit coupling."], "structure": {"cell": {"a": 6.796, "c": 3.865}, "sites": [["Hf", "3f", 0.4038, 0, 0], ["Pt", "1a", 0, 0, 0], ["Al", "3g", 0.7548, 0, 0.5], ["Ge", "2d", "1/3", "2/3", 0.5]], "relaxed_in": "r²SCAN", "starting_structure": "a calculated one from the Alexandria database"}, "values": {"mean_charges_e": {"Hf": 1.42, "Pt": -4.02, "Al": 1.54, "Ge": -2.42}, "mean_basin_volumes_Å3": {"Hf": 15.2, "Pt": 31.7, "Al": 8.4, "Ge": 26.1}}, "ground_state": {"method": "r²SCAN", "program": "our DFT code", "energy_above_hull_meV_per_atom": 93, "magnetic_order": "none"}, "run_times": {"this_property": ["Our DFT code, r²SCAN single point with Bader charges (9 atoms, 832 k-points): 59 s on 4 vCPUs (Intel Xeon)."]}}